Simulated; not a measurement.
{"formula": "Ca3MgO4", "space_group": "Cmmm", "property": "elastic stiffness", "method": {"name": "r²SCAN, from the stresses under strains of about 1% with the atoms relaxed, at 0 K", "program": "dft", "known_error": "In our tests of r²SCAN on semiconductors and insulators without moments, the bulk modulus was typically 6% from the measured one (167 crystals), and the shear modulus 4%, mostly too high (57)."}, "notes": ["The constants are the independent ones, in Voigt's notation, with x along a and y in the plane of a and b.", "The first three moduli are a polycrystal's, as Hill's means of Reuss's and Voigt's bounds, and they give the sound speeds and the Debye temperature. The hydrostatic bulk modulus is a single crystal's, in the limit of zero pressure. The minimum conductivity is Cahill's estimate of what vibrations alone would carry in the same solid fully disordered, at high temperature, and isn't the crystal's.", "An elastically stable crystal can still have unstable vibrations.", "The remaining notes are on the crystal's structure and ground state.", "The gap in r²SCAN is typically 20 to 30% too narrow, by our tests."], "structure": {"cell": {"a": 6.602, "b": 9.329, "c": 3.302}, "sites": [["Ca", "2a", 0, 0, 0], ["Ca", "4f", 0.25, 0.25, 0.5], ["Mg", "2b", 0.5, 0, 0], ["O", "4h", 0.2641, 0, 0.5], ["O", "4i", 0, 0.2577, 0]], "relaxed_in": "r²SCAN", "starting_structure": "a calculated one from the Alexandria database"}, "values": {"bulk_modulus_GPa": 125, "shear_modulus_GPa": 83.7, "young_modulus_GPa": 205, "poisson_ratio": 0.23, "elastically_stable": true, "elastic_constants_GPa": {"C11": 244, "C12": 67.2, "C13": 64.4, "C22": 230, "C23": 76.9, "C33": 231, "C44": 88.0, "C55": 77.1, "C66": 88.9}, "density_g_per_cm3": 3.41, "hydrostatic_bulk_modulus_GPa": 125, "bulk_modulus_bounds_GPa": [125, 125], "shear_modulus_bounds_GPa": [83.5, 83.9], "universal_anisotropy_index": 0.02, "bulk_over_shear_modulus": 1.49, "young_moduli_along_x_y_z_GPa": [216, 196, 197], "linear_compressibilities_along_x_y_z_per_TPa": [2.65, 2.67, 2.71], "longitudinal_sound_speed_km_per_s": 8.33, "transverse_sound_speed_km_per_s": 4.96, "mean_sound_speed_km_per_s": 5.49, "debye_temperature_K": 700, "minimum_lattice_thermal_conductivity_W_per_m_K": 1.9}, "ground_state": {"method": "r²SCAN", "program": "dft", "energy_above_hull_meV_per_atom": 85, "magnetic_order": "none"}, "run_times": {"this_property": ["r²SCAN relaxation in a fixed cell for the elastic constants, 4 runs (8 atoms, 225 k-points): from 5 s (4 steps) to 38 s (3 steps) on 16 vCPUs, summing to 54 s.", "r²SCAN relaxation in a fixed cell for the elastic constants, 3 runs (8 atoms, 225 k-points): from 6 s (3 steps) to 11 s (1 step) on 4 vCPUs, summing to 27 s.", "Together these used 16 vCPU-minutes."]}}